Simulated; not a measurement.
{"formula": "CrCoIr6", "space_group": "P4/mmm", "property": "magnetocrystalline anisotropy and orbital moments", "method": {"name": "r²SCAN with spin–orbit coupling, in the projected form, by second variation, summed by tetrahedra", "program": "dft", "known_error": "On 20 ferromagnetic metals in our tests, given their measured structures and orders, it had the measured easy direction for 16 and the anisotropy constant within a factor of two for 10, but another order can reverse its sign. r²SCAN has no unique form for spins that can tilt. On 60 random magnets with small cells, in the DFT code but with smearing, older PAW data and coarser k-meshes, the spin–orbit part in its multicollinear form, which we trust less, differed from the projected form's by a median of 21%, and had the other sign for 6. In the projected form, second variation came within 10% of self-consistent runs for 56 of the 58 of those that had both."}, "notes": ["With so heavy an element, second variation can be a third off a self-consistent result.", "The anisotropy is for 0 K, and includes the dipolar energy. We haven't tested the orbital moments against measurements.", "An element's sites are numbered as they come in the structure.", "The remaining notes are on the crystal's structure and ground state.", "r²SCAN puts the magnetic metals Cr, Fe and Co too low in energy beside many of their compounds, so one that has been made can seem unstable, most of all where that element is among its competing phases.", "r²SCAN can give a metal moments that are too large, or that the real one lacks, and can choose the wrong order."], "structure": {"cell": {"a": 5.374, "c": 3.79}, "sites": [["Cr", "1a", 0, 0, 0], ["Co", "1c", 0.5, 0.5, 0], ["Ir", "2f", 0, 0.5, 0], ["Ir", "4k", 0.2509, 0.2509, 0.5]], "relaxed_in": "r²SCAN", "starting_structure": "a calculated one from the Alexandria database"}, "values": {"anisotropy_constant_MJ_per_m3": -2.17, "anisotropy_energy_meV_per_magnetic_atom": -0.74, "easy_plane_at_right_angles_to": "c", "direction_is_clear_of_the_k_point_error": true, "spin_magnetisation_T": 0.19, "orbital_moments_μB": {"spins along c": {"Cr": 0.031, "Co": 0.1, "Ir1": 0.055, "Ir2": 0.07}, "spins along [110]": {"Cr": 0.057, "Co": 0.107, "Ir1": 0.061, "Ir2": 0.072}}}, "ground_state": {"method": "r²SCAN", "program": "dft", "energy_above_hull_meV_per_atom": 33, "magnetic_order": "ferrimagnetic"}, "notes_on_the_results": {"notes": ["In the calculated order, spins are opposed in all of the Co–Cr pairs at 3.80 Å and in all at 5.37 Å. The real crystal's pattern can be another.", "Spin–orbit coupling is added to the collinear state by second variation. In r²SCAN the spin moments within atomic spheres are Cr −2.32, Co 2.09, Ir1 0.35, Ir2 0.38 μB. The magnetic atoms are taken to be those of Cr and Co.", "The spins lie in the plane at right angles to c. Along c they cost 0.74 meV per magnetic atom more, so K = −2.17 MJ/m³, to within about 0.23 from the k-points and how they are summed. Within the plane, [110] is easier than a by 0.16 meV per magnetic atom.", "In meV per magnetic atom, the energy along [110] less that along c is made of −0.63 from spin–orbit coupling in second variation with smearing, −0.13 from removing the smearing and +0.02 from the dipolar fields between the atoms (without a sample's shape). Half the change in each element's spin–orbit energy is Cr −0.02, Co −0.09, Ir −0.56. That splits what two elements cause together equally between them, and would add up to the first part if second order were exact.", "Orbital moments are means over a site's atoms, projected on orthogonalised (Löwdin) atomic orbitals, in second variation, and positive where parallel to the atom's spin.", "The anisotropy field 2|K|/M would be 28.2 T, but no field, magnetic hardness or energy product is given as a value where μ₀M is under 0.2 T.", "The dipolar part is summed over the spin density of the run without spin–orbit coupling. It leaves out each atom's field on itself, taking an atom to be all the points that lie nearest to it.", "In its projected form, r²SCAN sees the spin density only along the direction that is being tested, so a tilt of the spins away from that direction has no exchange field.", "The finest k-mesh has 11,664 points. The directions' energies are summed on it by tetrahedra, which have no smearing but converge more slowly with the k-mesh. The density, the spin and orbital moments and the elements' shares have a Gaussian smearing of 0.1 eV. The PAW data and the cutoff, of 627 eV, are the defaults of the DFT code."]}, "run_times": {"this_property": ["r²SCAN single point (8 atoms, 432 k-points, spin-polarised): 44 s on 4 vCPUs (Intel Xeon).", "NumPy and SciPy, dipolar sum over the spin density: 5 s on 4 vCPUs (Intel Xeon).", "r²SCAN single point with force-theorem magnetic anisotropy, continued from the converged state, 2 runs (8 atoms, 432 k-points, spin-polarised): 5.1 min (3,456-point k-mesh for the non-self-consistent bands) and 11 min (11,664-point k-mesh for the non-self-consistent bands) on 4 vCPUs (Intel Xeon).", "Together these used 67 vCPU-minutes."]}}